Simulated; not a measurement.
{"formula": "Y3Sc2Al3O12", "space_group": "Ia-3d", "property": "each d shell's own U and V, and the gap and moments with them", "method": {"name": "linear response for U and V in r²SCAN, starting from the crystal as relaxed in r²SCAN", "program": "dft", "settings": {"element": "Y"}, "run_in": "r²SCAN+U+V", "as_run": ["The DFT code calculated U and V by linear response in r²SCAN, without spin and with no atom moved, and repeated that until they were self-consistent."], "by_quantity": ["band gap: r²SCAN with its own U and V"], "in_general": "U, the repulsion within a d shell, and V, that with the ligands' p shells, come from their occupations' response to shifted levels, self-consistently in r²SCAN, on the ground state's structure and magnetic order. A U belongs to its functional and orbitals, here the 2+ ions'. Gaps missed measured ones by 0.4 eV on average in chlorides, bromides and chalcogenides, and 1 in oxides. MnF₂'s is over 3 eV too narrow. The DFT code calculates the states, their responses and each U and V. Our own scripts take means, gaps and orbitals' shares from its outputs, and the middle of any V that it gives only as a range.", "caveats": ["U and V are calculated, but the orbitals on which they act were chosen here partly for giving gaps nearer to some measured ones, perhaps including this crystal's."]}, "notes": ["The DFT code calculated U and V by linear response in r²SCAN, without spin and with no atom moved, and repeated that until they were self-consistent."], "values": {"mean_U_by_linear_response_in_r²SCAN_in_eV": 2.71, "mean_V_to_the_ligands_by_linear_response_in_r²SCAN_in_eV": 0.67, "band_gap_by_r²SCAN+U+V_in_eV": 5.61, "band_gap_by_r²SCAN+U_with_its_own_U_and_no_V_in_eV": 5.49, "largest_moment_of_an_atom_by_r²SCAN+U+V_in_μB": 0}, "structure": {"cell": {"a": 12.333}, "sites": [["Y", "24c", 0.125, 0, 0.25], ["Sc", "16a", 0, 0, 0], ["Al", "24d", 0.375, 0, 0.25], ["O", "96h", 0.0315, 0.0568, 0.6568]], "relaxed_in": "r²SCAN", "starting_structure": "a calculated one from the Materials Project"}, "notes_on_the_results": {"notes": ["U: Sc 4.61 and Y 2.71 eV. V: Sc–O 1.03 eV at 2.09 Å; Y–O 0.64 eV at 2.35 Å and 0.69 eV at 2.45 Å.", "Raising the d levels of one Y atom drives electrons out of its shell at 0.156 per eV with the potential held, and at 0.112 once the other electrons have responded. U is roughly the difference of those two rates' reciprocals.", "Occupations of the natural d orbitals, out of 1: Y, 1.14 electrons, 0.16, 0.14 × 2, 0.08, 0.06 of each spin; Sc, 1.07 electrons, 0.17 × 2, 0.06 × 3 of each spin.", "Band gap: U and V give 5.61 eV, the same U alone gives 5.49 eV, and plain r²SCAN gives 4.96 eV.", "Within 0.3 eV of the k-mesh's band edges, the valence band is 96% O p, and the conduction band 37% Y d and 60% other orbitals. Here d is counted on the 2+ ions' orbitals, and the other orbitals are all the rest, such as s bands and the other cations' empty shells."]}, "run_times": {"this_calculation": ["r²SCAN+U+V self-consistent Hubbard parameters by DFPT with ground states and bands (80 atoms, 2×2×2 k-mesh, 1×1×1 q-mesh): 9.4 min on 60 vCPUs (AMD EPYC)."]}}